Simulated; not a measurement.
{"material": "amorphous SiO₂/largely crystalline HfO₂ with an oxide layer of 75% Zr and 25% La", "family": "dipole layers between amorphous silica and largely crystalline hafnia", "design": {"dopant": "La", "codopant": "Zr", "share": 75}, "added_cations_1e14_per_cm2": {"La": 1.81, "Zr": 5.44}, "method": "Learned potentials made this structure. NEP89 quenched the two films, and PET-MAD relaxed them, and then, with every mass set to 25 u, melted the middle of the stack at 5000 K, held it at 3200 K for 4.5 ps, cooled it to 1400 K in 9 ps and then to 100 K, and relaxed it. r²SCAN at 500 eV (PAW, Γ point, dipole correction) then relaxed it for up to 12 steps, towards 0.12 eV/Å. Atoms tagged 0 stayed where the potentials put them, and those tagged 2 moved as one body. The undoped stacks' and crystalline oxides' values were calculated beforehand in the DFT code, with the same PAW files. A threshold shift is the vacuum step of a blank, which is the same stack with a layer of HfO₂, less this stack's.", "check_against_measurements": "This method missed its check: for six elements, differences between mean shifts were 0.32 V off, where 0.25 was allowed and predicting no change gives 0.44. That supports a large change's direction, and not its size. The other quantities are unchecked. No measured shift was compared for Zr.", "limits": "There is no silicon channel, gate metal or fixed charge, and the layer was put at the interface by hand. The potentials have no explicit long-range electrostatics. PET-MAD's energies favour large dipoles more than r²SCAN's do, so it probably exaggerates differences between layers. The slab's free faces can set its gap. The melt's height is fixed by an assumed volume for each oxide, which the added thickness mostly repeats.", "note": "This is one small glass. Its step scatters from glass to glass by 0.6 to 1.2 V, depending on the layer, so only the mean of many is a prediction. A state's shares are as the DFT code divides it among the atoms, and another division would give other shares.", "zero_of_the_shifts": "The blank only adds HfO₂ to HfO₂, which should shift nothing, yet its vacuum step lies 0.26 ± 0.05 V from that of the stack with no layer, for an unknown cause. So the zero of these shifts is unsure by about that much, and those from the blank were mostly more negative than the measured ones. This layer's mean shift is negative from the blank and positive from the stack with no layer, so the calculation doesn't show which way it moves a threshold.", "threshold_shift_of_all_cells_V": {"mean": -0.254, "standard_error": 0.067, "cells": 128, "mean_from_the_stack_with_no_layer": 0.01}, "r2SCAN": {"vacuum_step_hafnia_less_silica_eV": -0.534, "slab_gap_eV": 4.176, "highest_filled_state_shares": {"O": 0.95, "Si": 0.0, "Hf": 0.04, "Zr": 0.01, "La": 0.0}, "lowest_empty_state_shares": {"O": 0.54, "Si": 0.11, "Hf": 0.08, "Zr": 0.16, "La": 0.11}, "threshold_shift_V": -0.351, "largest_force_left_eV_per_angstrom": 0.047, "dopants": {"La": {"effective_coordination_number": 5.05, "oxygen_bond_angstrom": 2.416, "share_of_its_oxygens_on_Si": 0.0, "share_of_its_oxygens_on_Hf": 0.56}, "Zr": {"effective_coordination_number": 5.33, "oxygen_bond_angstrom": 2.062, "share_of_its_oxygens_on_Si": 0.23, "share_of_its_oxygens_on_Hf": 0.54}}, "Si_O_Si_bridges": 44, "oxygens_on_one_Si": 7, "O_O_bonds": 0}, "structure_from_the_learned_potentials": {"cell_angstrom": [10.5, 10.5, 29.0], "elements": "O Si O O O O Si O O O Si O O Si O O Si Si Si O O Si O O O Si Si O Si O O O Si O O Si Si O O Si O Si O Si O O O O Si Si O O Si O O Si O O Si O O O O O O O Si O O O Si O O O Hf O O O O O Hf O O Hf O O Hf O O O Hf O O O Hf O O O Hf O Hf O O O O O O O O O O O Hf O O Hf Hf Hf O O Hf O O Hf Hf Hf Hf Hf Hf Hf O O O Hf Hf Hf O O O O O O Hf O Zr Zr Zr O O O O Zr O O O Zr O O O Zr O La O O O O La", "tags": "01001000101100110111010010110011010010011000100000010010000101110110111111221222111211221221211221211122211212222211212222212122211111112111121211111111111111111111111", "positions_angstrom": [[7.891, 5.193, 6.374], [9.302, 1.654, 10.409], [6.822, 0.282, 8.103], [1.609, 0.13, 8.054], [1.872, 1.492, 10.319], [0.536, 1.276, 5.932], [8.693, 3.921, 7.038], [8.406, 7.182, 8.075], [6.059, 7.718, 14.374], [0.491, 7.145, 7.967], [9.18, 4.543, 10.146], [7.804, 1.878, 9.892], [2.058, 3.404, 5.424], [9.74, 7.282, 9.014], [9.937, 5.974, 10.012], [4.843, 10.027, 10.013], [4.563, 2.6, 8.312], [3.987, 8.993, 10.936], [2.228, 5.248, 11.535], [7.893, 4.769, 11.071], [5.439, 8.671, 7.807], [8.448, 9.31, 10.963], [3.94, 5.146, 5.285], [1.858, 6.798, 5.694], [2.299, 5.613, 9.93], [4.308, 0.776, 5.984], [7.592, 5.08, 12.635], [7.788, 8.809, 12.411], [6.03, 9.64, 8.957], [7.02, 7.79, 5.901], [5.262, 7.972, 11.766], [3.719, 1.582, 12.295], [7.302, 1.797, 8.37], [9.61, 8.484, 10.134], [4.41, 7.724, 5.539], [0.564, 7.515, 6.371], [4.961, 6.282, 11.611], [9.622, 7.086, 5.743], [4.414, 2.258, 5.235], [3.062, 2.327, 11.067], [9.114, 0.293, 11.337], [1.221, 1.483, 8.856], [6.127, 2.892, 8.41], [3.434, 6.524, 6.021], [7.785, 3.851, 13.634], [3.928, 3.719, 7.358], [5.436, 10.142, 5.626], [4.317, 1.161, 7.575], [8.194, 6.815, 6.494], [3.628, 3.622, 5.769], [8.135, 2.38, 7.086], [3.499, 6.029, 12.22], [0.884, 2.815, 6.353], [3.536, 6.479, 7.631], [10.135, 1.264, 9.091], [1.424, 10.497, 6.432], [8.848, 4.271, 8.598], [2.868, 0.084, 5.696], [5.616, 8.594, 6.19], [9.857, 3.159, 10.817], [0.703, 9.109, 6.113], [6.042, 5.565, 12.51], [2.407, 3.665, 11.684], [3.162, 9.467, 12.172], [10.112, 3.799, 6.264], [4.029, 2.698, 9.82], [3.478, 6.51, 9.248], [1.507, 2.741, 7.869], [4.89, 6.035, 9.999], [7.198, 9.135, 9.952], [6.26, 8.644, 13.08], [3.274, 8.008, 9.872], [3.08, 3.568, 19.686], [5.955, 6.915, 17.855], [10.222, 0.722, 22.236], [8.475, 10.106, 21.949], [4.835, 1.442, 18.008], [6.723, 9.784, 23.76], [8.473, 7.383, 21.757], [8.47, 2.133, 21.749], [10.193, 5.002, 18.485], [4.943, 4.162, 18.213], [6.801, 3.558, 19.711], [4.972, 8.637, 23.338], [6.697, 8.79, 19.925], [8.589, 3.745, 17.836], [1.471, 8.639, 23.341], [1.471, 4.86, 21.951], [6.541, 4.472, 16.281], [4.971, 10.107, 21.946], [8.471, 3.384, 23.335], [9.592, 2.012, 15.355], [8.472, 4.858, 21.949], [10.228, 6.222, 20.15], [8.477, 7.615, 19.664], [3.223, 2.092, 23.705], [3.226, 7.343, 23.714], [3.272, 3.902, 16.25], [6.722, 5.972, 22.24], [1.278, 6.272, 18.099], [10.194, 10.183, 18.355], [8.497, 9.032, 18.215], [4.969, 4.859, 21.95], [6.718, 7.344, 23.708], [6.721, 2.092, 23.703], [1.215, 3.724, 17.877], [1.664, 9.055, 17.896], [4.968, 7.384, 21.754], [3.334, 6.285, 19.882], [4.969, 2.133, 21.749], [10.218, 2.09, 23.708], [1.471, 10.108, 21.948], [3.221, 0.722, 22.234], [1.468, 7.386, 21.759], [3.19, 8.843, 19.952], [8.444, 2.351, 19.577], [8.473, 8.636, 23.34], [3.031, 5.087, 17.87], [3.22, 9.785, 23.761], [1.468, 2.135, 21.751], [4.97, 3.384, 23.335], [10.223, 9.783, 23.764], [10.219, 7.341, 23.717], [1.556, 7.598, 19.614], [10.221, 5.974, 22.243], [1.422, 2.446, 19.598], [1.47, 3.386, 23.337], [6.723, 0.721, 22.233], [3.22, 5.974, 22.242], [5.133, 8.004, 16.229], [8.477, 0.988, 18.064], [1.572, 1.101, 17.998], [6.684, 1.047, 20.041], [6.855, 5.086, 18.233], [5.02, 7.607, 19.608], [4.917, 2.633, 19.692], [6.721, 4.532, 23.763], [10.162, 3.53, 19.903], [8.6, 6.266, 18.151], [10.244, 0.982, 20.025], [10.108, 4.737, 15.414], [10.221, 4.531, 23.765], [3.219, 10.313, 18.562], [3.22, 4.532, 23.765], [3.731, 0.237, 13.801], [1.509, 9.114, 15.705], [8.301, 3.527, 15.573], [1.756, 0.246, 14.57], [10.264, 9.984, 16.326], [3.219, 1.059, 20.116], [3.62, 9.17, 15.475], [6.79, 10.161, 18.389], [5.721, 10.116, 13.406], [0.947, 5.627, 12.41], [3.982, 1.674, 15.192], [5.088, 2.845, 16.371], [6.704, 6.227, 20.122], [6.884, 1.97, 15.722], [6.593, 9.6, 16.409], [10.349, 6.074, 13.982], [0.606, 7.701, 14.714], [8.22, 0.167, 15.179], [10.347, 8.716, 19.784], [8.563, 6.263, 13.18], [4.832, 9.172, 18.118], [3.671, 6.686, 16.835], [1.433, 2.392, 15.801]]}, "structure_after_r2SCAN": {"cell_angstrom": [10.5, 10.5, 29.0], "elements": "O Si O O O O Si O O O Si O O Si O O Si Si Si O O Si O O O Si Si O Si O O O Si O O Si Si O O Si O Si O Si O O O O Si Si O O Si O O Si O O Si O O O O O O O Si O O O Si O O O Hf O O O O O Hf O O Hf O O Hf O O O Hf O O O Hf O O O Hf O Hf O O O O O O O O O O O Hf O O Hf Hf Hf O O Hf O O Hf Hf Hf Hf Hf Hf Hf O O O Hf Hf Hf O O O O O O Hf O Zr Zr Zr O O O O Zr O O O Zr O O O Zr O La O O O O La", "tags": "01001000101100110111010010110011010010011000100000010010000101110110111111221222111211221221211221211122211212222211212222212122211111112111121211111111111111111111111", "positions_angstrom": [[7.891, 5.193, 6.374], [9.304, 1.708, 10.406], [6.822, 0.282, 8.103], [1.609, 0.13, 8.054], [1.867, 1.514, 10.318], [0.536, 1.276, 5.932], [8.693, 3.921, 7.038], [8.406, 7.182, 8.075], [6.135, 7.684, 14.127], [0.491, 7.145, 7.967], [9.172, 4.58, 10.127], [7.803, 1.888, 9.889], [2.058, 3.404, 5.424], [9.74, 7.282, 9.014], [9.947, 6.001, 10.017], [4.836, 10.014, 9.988], [4.563, 2.6, 8.312], [4.007, 8.942, 10.888], [2.23, 5.221, 11.524], [7.82, 4.861, 10.922], [5.439, 8.671, 7.807], [8.516, 9.355, 10.89], [3.94, 5.146, 5.285], [1.858, 6.798, 5.694], [2.287, 5.556, 9.913], [4.308, 0.776, 5.984], [7.587, 5.09, 12.511], [7.919, 8.801, 12.323], [6.03, 9.64, 8.957], [7.02, 7.79, 5.901], [5.327, 7.915, 11.626], [3.899, 1.558, 12.09], [7.302, 1.797, 8.37], [9.667, 8.543, 10.058], [4.41, 7.724, 5.539], [0.564, 7.515, 6.371], [4.962, 6.226, 11.568], [9.622, 7.086, 5.743], [4.414, 2.258, 5.235], [3.083, 2.346, 11.019], [9.154, 0.336, 11.324], [1.221, 1.483, 8.856], [6.127, 2.892, 8.41], [3.434, 6.524, 6.021], [7.972, 3.81, 13.362], [3.928, 3.719, 7.358], [5.436, 10.142, 5.626], [4.317, 1.161, 7.575], [8.194, 6.815, 6.494], [3.628, 3.622, 5.769], [8.135, 2.38, 7.086], [3.487, 6.048, 12.182], [0.884, 2.815, 6.353], [3.536, 6.479, 7.631], [10.13, 1.31, 9.084], [1.424, 10.497, 6.432], [8.848, 4.271, 8.598], [2.868, 0.084, 5.696], [5.616, 8.594, 6.19], [9.833, 3.211, 10.83], [0.703, 9.109, 6.113], [5.997, 5.456, 12.477], [2.445, 3.643, 11.737], [3.201, 9.4, 12.134], [10.112, 3.799, 6.264], [3.983, 2.796, 9.77], [3.471, 6.453, 9.237], [1.507, 2.741, 7.869], [4.877, 5.95, 9.962], [7.229, 9.163, 9.931], [6.358, 8.634, 12.879], [3.284, 7.96, 9.835], [3.251, 3.732, 19.266], [6.084, 7.048, 17.468], [10.413, 0.891, 21.783], [8.666, 10.274, 21.496], [5.004, 1.597, 17.577], [6.914, 9.952, 23.308], [8.664, 7.551, 21.304], [8.661, 2.301, 21.297], [10.36, 5.164, 17.962], [5.105, 4.302, 17.783], [6.958, 3.718, 19.31], [5.162, 8.805, 22.886], [6.891, 8.952, 19.492], [8.709, 3.863, 17.464], [1.662, 8.807, 22.889], [1.662, 5.028, 21.499], [6.707, 4.614, 15.87], [5.162, 10.276, 21.494], [8.662, 3.552, 22.883], [9.809, 2.136, 14.918], [8.663, 5.026, 21.497], [10.409, 6.377, 19.669], [8.658, 7.761, 19.219], [3.414, 2.26, 23.253], [3.417, 7.511, 23.261], [3.459, 4.095, 15.804], [6.913, 6.14, 21.788], [1.445, 6.439, 17.639], [10.362, 10.338, 17.962], [8.681, 9.18, 17.787], [5.16, 5.027, 21.498], [6.909, 7.512, 23.256], [6.912, 2.26, 23.251], [1.423, 3.878, 17.432], [1.798, 9.207, 17.5], [5.159, 7.552, 21.301], [3.514, 6.449, 19.429], [5.16, 2.301, 21.297], [10.409, 2.259, 23.256], [1.662, 10.276, 21.496], [3.412, 0.891, 21.782], [1.659, 7.554, 21.307], [3.356, 9.008, 19.506], [8.62, 2.518, 19.157], [8.664, 8.804, 22.887], [3.184, 5.23, 17.46], [3.411, 9.953, 23.309], [1.659, 2.304, 21.299], [5.161, 3.552, 22.883], [10.414, 9.951, 23.312], [10.41, 7.509, 23.265], [1.717, 7.752, 19.17], [10.412, 6.142, 21.791], [1.596, 2.614, 19.153], [1.661, 3.554, 22.885], [6.914, 0.889, 21.781], [3.411, 6.142, 21.79], [5.254, 8.125, 15.92], [8.676, 1.144, 17.644], [1.748, 1.251, 17.55], [6.865, 1.207, 19.596], [7.008, 5.233, 17.842], [5.192, 7.793, 19.211], [5.086, 2.78, 19.26], [6.912, 4.7, 23.311], [10.346, 3.703, 19.42], [8.74, 6.414, 17.699], [10.437, 1.155, 19.592], [10.17, 4.962, 15.392], [10.412, 4.699, 23.313], [3.397, 10.469, 18.11], [3.41, 4.7, 23.313], [3.893, 0.282, 13.628], [1.603, 9.224, 15.354], [8.463, 3.551, 15.327], [1.887, 0.358, 14.237], [10.391, 10.105, 15.925], [3.408, 1.213, 19.66], [3.737, 9.372, 15.281], [6.984, 10.319, 17.96], [5.845, 10.116, 13.13], [0.916, 5.568, 12.352], [4.088, 1.809, 14.884], [5.251, 3.029, 15.974], [6.896, 6.39, 19.686], [7.043, 2.052, 15.416], [6.798, 9.704, 15.985], [10.306, 6.188, 13.856], [0.63, 7.855, 14.344], [8.402, 0.249, 14.748], [10.517, 8.881, 19.379], [8.504, 6.313, 13.048], [5.038, 9.343, 17.731], [3.787, 6.84, 16.415], [1.646, 2.538, 15.376]]}, "run_times": ["melt and quench of 2 cells with the learned potential PET-MAD, 64 runs (167 atoms): 2,457 to 5,868 s each on 4 vCPUs (AMD EPYC, Intel Xeon).", "r²SCAN relaxation, 128 runs (167 atoms): 83 to 925 s each on 16 vCPUs (AMD EPYC, Intel Xeon).", "HSE06 single point, 4 runs (167 atoms): 431 to 597 s each on 16 vCPUs (AMD EPYC)."]}